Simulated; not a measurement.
{"formula": "Ta9VO25", "space_group": "I-4", "property": "point defect", "of": {"defect": "interstitial H"}, "method": {"name": "HSE06 supercell at one k-point, with the atoms held where r²SCAN left them after a search in PBEsol, and corrected for its size", "program": "VASP 6.6.1, with our DFT code for the band gap and the permittivities, and pydefect 0.10.1 for the correction", "known_error": "Hydrogen's levels were 0.09 eV from measured ones on average in eight semiconductors, though in wide gaps it came out deep where a shallow state is also seen."}, "notes": ["Charges from +1 to −1 were calculated, in a supercell of 105 atoms whose images lie 11.5 Å apart. There, at one mean-value k-point, away from Γ, VASP relaxed ten defect structures with PBEsol, and then, with r²SCAN, the best at each charge that the defect held. A relaxation stops, often at its first step in the second functional, once it is predicted to gain under 4 meV more in the first or 8 meV in the second, and that gain is counted. One that runs out of steps may have up to 50 meV left. The size correction (after Kumagai and Oba) uses a static permittivity of 35 to 55 by axis.", "Only its likeliest places were calculated, so a lower one may have been missed. Only the nearest neighbours are listed, so longer bonds may be left out.", "In such a compound of Ta and V, HSE06's gap may be too wide as well as too narrow, and the levels' depths err with it.", "The remaining notes are on the crystal's structure and ground state.", "In our tests on thirteen oxides of pentavalent V, the gap in r²SCAN was from 13% narrower than the measured one to 30% wider, and more often wider."], "caution": "Some of these results are doubtful; see the notes after them.", "values": {"host_band_gap_eV": 4.05, "stable_charges": null, "transition_levels": [{"charges": "+1/0", "above_valence_band_eV": null, "below_conduction_band_eV": null}]}, "structure": {"cell": {"a": 15.734, "c": 3.828}, "sites": [["Ta", "2a", 0, 0, 0], ["Ta", "8g", 0.1033, 0.2201, 0.9984], ["Ta", "8g", 0.1184, 0.6764, 0.997], ["V", "2c", 0, 0.5, 0.25], ["O", "2b", 0, 0, 0.5], ["O", "8g", 0.0114, 0.7211, 0.9954], ["O", "8g", 0.052, 0.1157, 0], ["O", "8g", 0.0563, 0.4275, 0.4885], ["O", "8g", 0.1128, 0.2524, 0.4975], ["O", "8g", 0.1475, 0.6585, 0.5024], ["O", "8g", 0.1767, 0.7833, 0.0066]], "relaxed_in": "r²SCAN", "starting_structure": "a calculated one from the Materials Project"}, "ground_state": {"method": "r²SCAN", "program": "our DFT code", "energy_above_hull_meV_per_atom": 0, "magnetic_order": "none"}, "notes_on_the_results": {"notes": ["VASP then ran HSE06 on two of the defect's structures and on the perfect cell, with the atoms held. Those are the states that were stable in r²SCAN or might become so, and the hybrid hasn't tested any other charge. The valence-band top is the perfect cell's highest level, moved by r²SCAN's step from its k-point to the true top, and the gap of 4.0 eV is HSE06's by our DFT code. These values leave out spin–orbit coupling, which hardly changes the ground state's gap.", "The study in r²SCAN has these doubts. An electron traps itself beside it by 0.78 eV, and in the perfect crystal by 0.65 eV, so the defect hardly binds it, and the energy and levels at a charge of 0 aren't counted. The hybrid ran only on its structures, so a level beside a charge of 0 isn't settled here either.", "As the Fermi level rises through the gap, the defect's charge seems to go from +1 to 0. (+1/0) isn't settled, and came out 3.15 eV above the valence-band top and 0.90 eV below the conduction-band bottom. No negative state was found to be stable in the gap (but no starting structure put a second electron into the first one's distortion).", "Counting from the valence-band top, the study from r²SCAN's energies, in the same gap, has (+1/0) at 3.27 eV. That study's energy at a charge of 0 isn't plain r²SCAN's, whose self-interaction tends to spread a carrier. The trapped electron's energy is taken from its orbital, as calculated in the same structure without that carrier. Not all of that study's levels are settled.", "At a charge of +1, it has 1 O at 1.03 Å. At a charge of 0, with one unpaired electron and 86% of the atoms' spin on one V, it has 1 O at 1.01 Å.", "At a charge of 0, HSE06 leaves a force of 0.9 eV/Å, net of any in the perfect cell, on an atom, so that state might gain up to some tenths of an eV by relaxing. With self-interaction taken out, the study in r²SCAN traps an electron 0.78 eV from the conduction-band bottom, at a charge of 0. Methods can differ by half an eV or more on such a carrier, even on one structure."]}, "run_times": {"this_property": ["Our DFT code, r²SCAN single point (35 atoms, 24 k-points): 26 s on 4 vCPUs (AMD EPYC).", "Our DFT code, HSE06 single point with band energies (35 atoms, 24 k-points, bands at 3 k-points): 5.2 min on 16 vCPUs (AMD EPYC).", "Our DFT code, r²SCAN single point with band energies (35 atoms, 40 k-points, bands at 4 k-points): 15 s on 16 vCPUs (AMD EPYC).", "Our DFT code, r²SCAN DFPT Γ-point phonons, permittivity and Born charges with their ground state (35 atoms, 24 k-points, further k-points of its own for the field's response): 2.6 min on 16 vCPUs (AMD EPYC).", "Our DFT code, r²SCAN DFPT Γ-point phonons with their ground state (35 atoms, 80 k-points): 4.8 min on 16 vCPUs (AMD EPYC).", "pydefect, finite-size charge corrections, 16 runs: 2 to 4 s each on 4 vCPUs, summing to 41 s.", "Its runs, timed or not, include those on the perfect crystal, and the semilocal search for the defect's structures."]}}